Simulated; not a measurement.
{"film": "Ru", "face": "Ru(0001)", "precursor": "RuCp2", "co_reactants": ["O2", "H2"], "abbreviations": {"CpH": "cyclopentadiene, C5H6", "Cp": "cyclopentadienyl, C5H5"}, "about": "A calculated cycle of thermal atomic layer deposition (ALD), in growth on one face of the film itself, so it says nothing of nucleation on another material. Its values are calculated, and use a measurement only where they say so. The precursor and the process may never have been tried, and volatility wasn't calculated. * marks an adsorbed species, (g) a gas and (s) a solid. Formulas show which atoms are joined, and no multiple bonds.", "caveat": "In rev-vdW-DF2's tests of this slab with Cl, CO and an adatom, a finer k-mesh than the energies' moved an energy of adsorption by up to 0.01 eV (0.5%), a wider cell (where the site was the same) by 0.01 eV (0.6%), and more held layers by 0.07 eV (3.3%), where the percentages are of those energies' mean size.", "series": ["Thermal ALD on Ru(0001) with O2 and then H2, in which the metal's precursor changes", "Thermal ALD on Ru(0001) from RuCp2, in which the co-reactant changes", "Thermal ALD from RuCp2 and O2 and then H2, in which the film or its face changes"], "conditions": "RuCp2 at 10 Pa for 2 s, then O2 at 100 Pa for 10 s, then H2 at 100 Pa for 10 s, each followed by 5 s in vacuum.", "method": {"slab": "The slab was cut from the crystal at rev-vdW-DF2's lattice (a = 2.711, c = 4.276 Å), and is 6.4 Å thick, with its lowest 50% of atoms held.", "dft": "Plane-wave PAW DFT in our DFT code. Each adsorbed fragment and each step was calculated alone on a slab about 11 to 14 Å wide. Learned potentials proposed poses and paths, and rev-vdW-DF2 gave the structures and the adsorbates' harmonic vibrations. r²SCAN+rVV10, optB88-vdW and RPBE are single points on those. optB88-vdW is close kin to rev-vdW-DF2, so their agreement shows little. RPBE has no dispersion, and can leave a molecule unbound on those structures, which acts as a false barrier to its landing, so its kinetics means little for bulky precursors.", "network": "The steps were listed by rule: the loss of each ligand, the scissions of small fragments, chosen transfers of H and of ligands, and the ways to volatile products. A step outside that list may be faster. A metal complex or silane that any of our cycles doses is taken only in the pose in which it lands, even where a step makes it on the face. Some have a form that is lower by 0.2 to about 2 eV, so such a step can be far too slow. A larger ligand breaks down only by the one or two routes that a rough search with the learned potential PET-MAD found easiest, and takes H in one order. That choice matters: for one Ru precursor, adding other cycles' carbon fragments cut the growth 7 to 600 times, and the precursor's own deposition thousands of times.", "rates": "Harmonic transition-state theory, on the adsorbates' own modes less a saddle's lowest, with those under 50 cm⁻¹ raised to that, and ideal gases with their full entropy. There's no tunnelling, and equivalent paths count once. Diffusion and a molecule's landing in its adsorbed state are assumed to have no barrier. An atom joins or leaves a solid, with no barrier, as a bare adatom. On a flat face a lone one usually lies well above the solid, so the last ligand may leave more easily at a real step or island. A metal atom can also do so with one of the face's O, as at a kink, and in a further run with one halogen. Either can give etching, which may or may not be real. Where DFT's layers of a compound film's own elements, or of Al or Zn, gather into islands, atoms also pass straight between those and the solids, which can speed etching as well as growth, though a step's values are a lone adatom's. Other atoms first have to leave theirs.", "simulation": "Our own mean-field rate equations, with 15 sites a nm² and nothing fitted to measurements, ran from the clean face for up to 100 cycles. Residues can go on building up for thousands, so even a growth that isn't marked as still changing may later fall, or stop. By-products never return, one with a metal, Si or B but no C or H leaves no faster than its vapour pressure in that functional allows (where it isn't also a reactant, and the calculated solids and 100 Pa of O2 can make it up; RPBE's is often many powers of ten above the others', and can give false etching), and the face keeps its structure. In a cycle, residues stay on top and block the face, and a solid that their chemical potentials favour is only noted. The precursor was also run by itself, on the steps that all its cycles on this face share, and once more with its metal's carbides, nitrides, oxides and phosphides free to grow and one atomic layer of the film within reach. Any carbon of its own can also become graphite, with no barrier, in a third such run, and in no other. In those three its own O, and its N except on a nitride, are crowded as its other fragments are. No other solid has a surface of its own, so the model can miss the growth of an oxide that ends a real window. The cycles ended sooner only where they repeated exactly, or were very slow to integrate. Any others are marked as still changing if their deposit varied by over 5% plus 0.005 atoms a nm² in the last 30, unless they swing. A swing's mean can depend on the time steps. Bare foreign adatoms that are under 1e-20 a site name no solid, unless the face also holds islands of them, or bare carbon chains.", "crowding": "A fragment's binding weakens as in DFT's layers of it, or of one with the same two or more atoms other than H, and steeply beyond the densest, which a small cell can make too sharp for a large ligand. Any other, and NH3, is raised by the layer's spreading pressure times its van der Waals footprint, and if it's volatile by at most its binding. Any attraction in DFT's layers is left out, unless single atoms gather into islands. A gas with a calculated vapour pressure counts as volatile above 1e-4 Pa, a sharp switch that can itself start or stop the growth. Only this cycle's own layers lend their curves, so another cycle on this face may crowd the same fragment differently. A molecule that may lie on top of the layer takes almost no room, so one that evaporates slowly can pile up past a layer. A metal complex's saddle is raised as its reactants are, and any other by the mean of its two sides. There are no hydrogen bonds between unlike species, so NH3 and H2O are hindered too much. In 5678 of our rev-vdW-DF2 calculations of a fragment or a saddle in a layer of another, made after this rule was chosen, the mean rise was 0.52 eV, and 0.80 eV by this rule, whose mean error was 0.50 eV (77% of the rises' mean size). 40% of those layers were of O, CO, Cl or F, and 75% on pure metals. A full layer can jam, since a step's products need their whole size in it, which can give a false lack of growth. Growth can be very sensitive to those sizes: making one residue 7% smaller cut one cycle's a hundredfold, and giving fragments that differ only in H their own sizes, in place of one, moved some onsets by over 200 K, in several functionals alike. The model also assumes that H crowds only H, that bare metal atoms crowd only each other, that a co-reactant's own O, N, halogen, Si, B, Al or Zn species crowd only each other (but for O beside a halide or oxide precursor), and that all the rest crowd each other. In DFT's layers those groups do crowd each other. The assumption stands in for a real layer's defects and for reactions on top of it, so the groups' amounts can add up to more than a real face holds. One further run has a single group. Where a layer was calculated in two cells, and its lone fragment binds more strongly in the wider one than in the narrower, that gain is left out, as is any smaller repulsion."}, "checks_against_measurements": ["This model missed our pass mark against published processes (70% of each outcome right, and temperatures within 50 K, better than guessing their median and 75% in order). So did an earlier version, whose cases guided its changes. It ran at its own doses, on flat faces, and is fitted to no case, but wasn't built blind to any. Growth counted, self-limited or not, at any temperature that the paper tried, unless one foreign solid stayed favoured. The figures are rev-vdW-DF2's. Its new cases are too few for a pass. Of 6 processes that grew the metal, it grew it in 3, but all of those are just old cases with one more dose. In 6 that grew an oxide or a nitride, it grew no metal, but nothing else either. For 7 precursors, its temperatures of decomposition were a mean 219 K from the published ones (42% of the absolute temperature; +162 K with its sign), or 120 K (23%; +40 K) if their carbon can become graphite, against 85 K for guessing their median. Many of the published ones are only upper bounds, and one is disputed. On the old cases, which are no test of the changes, it grew the metal in 19 of the 24 that did (RPBE in 4, and rev-vdW-DF2 in 2 if every adsorbate crowds every other), and wrongly in 3 of the 11 that didn't. It was off by 78 K (16%; +58 K) in 18 lowest reported temperatures of growth, against 47 K for guessing, and by 267 K (50%; +255 K) in 8 of decomposition, or 126 K (24%; +37 K) with graphite, against 86 K. Temperatures outside 50 to 650 °C count as those ends, and without graphite 9 of the 15 precursors didn't decompose below 650 °C. Most of the processes that grew the metal burn the ligands of Ru, Rh or Ir, and none confirms the model's growth from a chloride, or of a silicide or an aluminide.", "Against the tabulated enthalpies of 26 whole reactions of 12 precursors (halides, carbonyls and RuO₄), for each molecule of precursor, the mean absolute error was 1.57 eV (47% of the mean size) in rev-vdW-DF2, 1.59 (47%) in r²SCAN+rVV10, 1.94 (57%) in optB88-vdW and 1.76 (52%) in RPBE. Every one was too far uphill in every method, so the methods' spread doesn't show this error. VASP repeated three of them in all but RPBE, and was a further 0.05 to 0.36 eV uphill (2% to 13% of the error). In rev-vdW-DF2, 93 differences between them of over 0.3 eV (5.1 on average) were 15% off, and 95% had the right sign. So rev-vdW-DF2 missed our pass mark (0.5 eV and 15%). For 3 that burn two precursors' ligands, the mean absolute error was 5.53 eV (8.9% of the mean size) in rev-vdW-DF2, 4.46 (7.1%) in r²SCAN+rVV10, 5.67 (9.1%) in optB88-vdW and 4.88 (7.8%) in RPBE. So rev-vdW-DF2 missed our pass mark (the same).", "Against 15 barriers of small molecules on Ru, Rh, Ir and NiAl, derived from measurements (three are those of functionals that match molecular beams, one of them RPBE), the mean absolute error was 0.41 eV (46% of the mean size) in rev-vdW-DF2, 0.50 (55%) in r²SCAN+rVV10, 0.35 (39%) in optB88-vdW and 0.16 (18%) in RPBE. On average rev-vdW-DF2 put the 7 from the gas 0.56 eV (77%) too low, the 5 splittings on the surface 0.29 eV (31%) too low and the 3 recombinations 0.28 eV (22%) too high. In rev-vdW-DF2, 29 differences between them of over 0.2 eV (0.87 on average) were 58% off, and 86% had the right sign. So rev-vdW-DF2 missed our pass mark (0.2 eV and 25%, with differences under 50% off and 85% right in sign). RPBE met it. Trends between faces are barely tested. No measured case had a halogen, a precursor or a large ligand, or was on Mo or a silicide.", "Against 9 binding energies of H, O and small molecules on Ru, Rh and Ir, derived from measurements, the mean absolute error was 0.33 eV (29% of the mean size) in rev-vdW-DF2, 0.49 (43%) in r²SCAN+rVV10, 0.33 (29%) in optB88-vdW and 0.29 (25%) in RPBE. In rev-vdW-DF2, all of them were too strong. RPBE's error is mostly that of NH₃ and two alkanes, which it binds too weakly or not at all. In rev-vdW-DF2, 7 differences between them of over 0.2 eV (0.61 on average) were 25% off, and 100% had the right sign. So rev-vdW-DF2 missed our pass mark (0.2 eV and 25%, with differences under 50% off and 85% right in sign). Trends between faces are barely tested. No measured case had a halogen, a precursor or a large ligand, or was on Mo or a compound."], "this_network": {"fragments": 80, "steps": {"with a saddle": 137, "with no saddle on their lowest proposed path": 3, "with an estimated top": 3}, "layers": 12}, "how_steps_are_given": "Each functional's list is the reaction energy and the barrier (electronic, in eV), and log10 of the rate constant per second at 200, 300 and 400 °C. All are for the bare face, and count from reactants that lie apart, so crowding changes them. A rate is the constant times each reactant's coverage, and a landing's is for one site at its dose's pressure. The bonds and the prefactor are rev-vdW-DF2's, and the prefactor goes with the electronic barrier at 300 °C. The lists of fastest steps rank only scissions, chosen transfers and desorption, and not additions or most other reverse steps, which may be faster.", "cycle": {"simulation": "rev-vdW-DF2's at 325 °C", "outcome": "self-limited growth", "its last cycle's balance for each Ru atom, to two figures, without traces but with side reactions, which an endless supply of gas can make huge": "RuCp2(g) + 1.5 H2(g) + 13 O2(g) → Ru(s) + 10 CO2(g) + 6.5 H2O(g)", "route": "One closed route along that cycle's net flows, for one unit of Ru. Others run beside it, so its net reaction needn't be the balance. On balance this route takes up no H2.", "net": {"reaction": "RuCp2(g) + 25/2 O2(g) → Ru(s) + 10 CO2(g) + 5 H2O(g)", "electronic energy, and free energy at 200, 300 and 400 °C with each gas at 1 bar, in eV": {"rev-vdW-DF2": [-52.74, -53.2, -53.38, -53.56], "r²SCAN+rVV10": [-52.19, -52.65, -52.82, -53.01], "optB88-vdW": [-52.86, -53.32, -53.49, -53.68], "RPBE": [-51.8, -52.26, -52.43, -52.62]}, "agreement": "The functionals agree on the sign at 300 °C, where they differ by up to 1.06 eV, or 2% of its mean size.", "by_other_methods": {"about": "Enthalpy at 298 K, partly from measurement. The gases and the solid's free atoms are in each method, in Gaussians, with rev-vdW-DF2's vibrations. The atoms condense by their elements' measured enthalpies of sublimation (CRC Handbook, 2000), and a compound forms from its elements in rev-vdW-DF2. It has no spin–orbit coupling, whose lowering of a heavy atom would put deposition further downhill. No rate or simulation uses it. Against the tabulated enthalpies of 12 reductions of gaseous halides and oxides by H₂, the mean absolute error was 0.46 eV (20% of the mean size) in ωB97M-V, 0.55 (23%) in ωB97M(2) and 0.35 (15%) in CCSD(T). So ωB97M-V missed our pass mark (0.5 eV and 15%). On the 26 reactions by which the slabs' methods were checked, the mean absolute error was 0.72 eV (21% of the mean size) in ωB97M-V, 0.85 (25%) in ωB97M(2) and 0.32 (9.4%) in CCSD(T). On the 3 that burn ligands, the mean absolute error was 1.68 eV (2.7% of the mean size) in ωB97M-V, 1.68 (2.7%) in ωB97M(2) and 0.32 (2.1%) in CCSD(T) (on the 1 that gave a value). No scored case had Rh or Ir.", "enthalpy_at_25_°C_eV": {"CCSD(T)": -55.34, "ωB97M-V": -54.68, "ωB97M(2)": -54.32}}}, "doses": [{"dose": "RuCp2", "sum": "RuCp2(g) → Ru(s) + 2 CCHCCHC* + 3 H2(g)", "steps": [{"step": "RuCp2(g) → RuCp2*", "rev-vdW-DF2": [-1.12, 0.0, 3.7, 3.7, 3.6], "r²SCAN+rVV10": [-1.43, 0.0, 3.7, 3.7, 3.6], "optB88-vdW": [-1.06, 0.0, 3.7, 3.7, 3.6], "RPBE": [0.53, 0.53, -5.1, -3.9, -3.1]}, {"step": "RuCp2* → Ru(cyclo[CCHCHCHCH])(Cp)* + H*", "rev-vdW-DF2": [-2.46, 0.27, 11.1, 11.3, 11.5], "r²SCAN+rVV10": [-2.57, 0.28, 10.9, 11.2, 11.4], "optB88-vdW": [-2.38, 0.31, 10.6, 11.0, 11.3], "RPBE": [-1.73, 0.23, 11.5, 11.7, 11.9], "bonds_at_the_saddle": "C–H 1.50 Å", "log10_prefactor": 13.7}, {"step": "Ru(cyclo[CCHCHCHCH])(Cp)* → Ru(Cp)* + cyclo[CCHCHCHCH]*", "rev-vdW-DF2": [0.47, 0.79, 4.9, 6.3, 7.4], "r²SCAN+rVV10": [0.43, 0.83, 4.5, 6.0, 7.1], "optB88-vdW": [0.45, 0.77, 5.1, 6.5, 7.5], "RPBE": [0.3, 0.75, 5.3, 6.7, 7.7], "bonds_at_the_saddle": "Ru–C 2.85 Å", "log10_prefactor": 13.3}, {"step": "Ru(Cp)* → Ru(cyclo[CCHCHCHCH])* + H*", "rev-vdW-DF2": [-0.18, 0.96, 3.2, 4.7, 5.8], "r²SCAN+rVV10": [-0.27, 0.98, 3.0, 4.5, 5.6], "optB88-vdW": [0.02, 1.08, 1.9, 3.7, 4.9], "RPBE": [0.57, 1.27, -0.1, 2.0, 3.5], "bonds_at_the_saddle": "C–H 1.51 Å", "log10_prefactor": 13.1}, {"step": "Ru(cyclo[CCHCHCHCH])* → Ru* + cyclo[CCHCHCHCH]*", "rev-vdW-DF2": [0.45, 0.8, 4.8, 6.3, 7.4], "r²SCAN+rVV10": [0.51, 0.89, 3.9, 5.5, 6.7], "optB88-vdW": [0.44, 0.77, 5.2, 6.6, 7.6], "RPBE": [0.42, 0.79, 5.0, 6.5, 7.5], "bonds_at_the_saddle": "Ru–C 2.68 Å", "log10_prefactor": 13.4}, {"step": "cyclo[CCHCHCHCH]* → CHCHCHCHC*", "times": "2", "rev-vdW-DF2": [-0.91, 0.58, 7.0, 8.0, 8.8], "r²SCAN+rVV10": [-1.05, 0.6, 6.8, 7.9, 8.6], "optB88-vdW": [-0.84, 0.62, 6.6, 7.7, 8.5], "RPBE": [-0.83, 0.61, 6.7, 7.8, 8.5], "bonds_at_the_saddle": "C–C 1.95 Å", "log10_prefactor": 13.2}, {"step": "CHCHCHCHC* → CCHCHCHC* + H*", "times": "2", "rev-vdW-DF2": [-0.42, 0.15, 12.3, 12.5, 12.6], "r²SCAN+rVV10": [-0.45, 0.15, 12.4, 12.5, 12.7], "optB88-vdW": [-0.41, 0.17, 12.2, 12.4, 12.5], "RPBE": [-0.42, 0.15, 12.4, 12.5, 12.7], "bonds_at_the_saddle": "C–H 1.54 Å", "log10_prefactor": 13.9}, {"step": "CCHCHCHC* → CCHCCHC* + H*", "times": "2", "rev-vdW-DF2": [0.57, 1.16, 2.6, 4.5, 5.8], "r²SCAN+rVV10": [0.56, 1.18, 2.4, 4.2, 5.6], "optB88-vdW": [0.7, 1.29, 1.2, 3.3, 4.8], "RPBE": [0.69, 1.28, 1.4, 3.4, 4.9], "bonds_at_the_saddle": "C–H 1.55 Å", "log10_prefactor": 14.6}, {"step": "2 H* → H2*, with no saddle by assumption", "times": "3", "note": "Many starts of H2* fell apart as they relaxed on the learned potential PET-MAD, so the simulation lets it split and rejoin with no saddle, beside any path that has one. DFT didn't test that.", "reaction_energy_eV": {"rev-vdW-DF2": 0.71, "r²SCAN+rVV10": 0.77, "optB88-vdW": 0.67, "RPBE": 0.66}}, {"step": "H2* → H2(g)", "times": "3", "rev-vdW-DF2": [0.52, 0.52, 9.1, 9.9, 10.5], "r²SCAN+rVV10": [0.69, 0.69, 7.3, 8.5, 9.3], "optB88-vdW": [0.44, 0.44, 9.9, 10.6, 11.1], "RPBE": [0.28, 0.28, 11.6, 12.0, 12.3], "log10_prefactor": 14.5}, {"step": "Ru* → Ru(s)", "reaction_energy_eV": {"rev-vdW-DF2": -1.34, "r²SCAN+rVV10": -1.37, "optB88-vdW": -1.26, "RPBE": -1.24}}]}, {"dose": "O2", "sum": "2 CCHCCHC* + 25/2 O2(g) → 10 CO2(g) + 2 H2(g) + 5 O*", "steps": [{"step": "CCHCCHC* → CCHC* + CHC*", "times": "2", "rev-vdW-DF2": [0.12, 1.18, 1.5, 3.7, 5.2], "r²SCAN+rVV10": [0.03, 1.19, 1.4, 3.6, 5.1], "optB88-vdW": [0.18, 1.19, 1.4, 3.5, 5.0], "RPBE": [0.13, 1.2, 1.3, 3.5, 5.0], "bonds_at_the_saddle": "C–C 2.12 Å", "log10_prefactor": 14.0}, {"step": "CCHC* → CHC* + C*", "times": "2", "rev-vdW-DF2": [-0.33, 0.91, 4.3, 5.9, 7.1], "r²SCAN+rVV10": [-0.47, 0.86, 4.7, 6.3, 7.4], "optB88-vdW": [-0.3, 0.95, 3.9, 5.6, 6.8], "RPBE": [-0.27, 0.96, 3.7, 5.5, 6.7], "bonds_at_the_saddle": "C–C 1.90 Å", "log10_prefactor": 13.9}, {"step": "O2(g) → O2*", "times": "25/2", "rev-vdW-DF2": [-1.0, 0.0, 5.2, 5.1, 5.1], "r²SCAN+rVV10": [-0.82, 0.0, 5.2, 5.1, 5.1], "optB88-vdW": [-1.02, 0.0, 5.2, 5.1, 5.1], "RPBE": [-0.36, 0.0, 5.2, 5.0, 4.7]}, {"step": "O2* → 2 O*, with no saddle by assumption", "times": "25/2", "note": "Many starts of O2* fell apart as they relaxed on the learned potential PET-MAD, so the simulation lets it split and rejoin with no saddle, beside any path that has one. DFT didn't test that.", "reaction_energy_eV": {"rev-vdW-DF2": -5.12, "r²SCAN+rVV10": -5.59, "optB88-vdW": -5.11, "RPBE": -4.73}}, {"step": "CHC* + O* → CHCO*", "times": "4", "rev-vdW-DF2": [0.84, 2.14, -9.6, -5.6, -2.8], "r²SCAN+rVV10": [0.98, 2.37, -12.0, -7.6, -4.5], "optB88-vdW": [0.85, 2.1, -9.2, -5.3, -2.5], "RPBE": [0.65, 2.05, -8.7, -4.9, -2.2], "bonds_at_the_saddle": "C–O 1.81 Å", "log10_prefactor": 13.2}, {"step": "CHCO* → CO* + CH*", "times": "4", "rev-vdW-DF2": [-0.89, 0.36, 10.0, 10.6, 11.1], "r²SCAN+rVV10": [-0.95, 0.43, 9.3, 10.1, 10.6], "optB88-vdW": [-0.99, 0.34, 10.2, 10.8, 11.3], "RPBE": [-1.11, 0.26, 11.1, 11.5, 11.9], "bonds_at_the_saddle": "C–C 1.74 Å", "log10_prefactor": 13.8}, {"step": "CH* → C* + H*", "times": "4", "rev-vdW-DF2": [0.05, 0.84, 5.2, 6.6, 7.6], "r²SCAN+rVV10": [-0.04, 0.82, 5.4, 6.8, 7.8], "optB88-vdW": [0.11, 0.9, 4.6, 6.1, 7.2], "RPBE": [0.12, 0.9, 4.7, 6.2, 7.2], "bonds_at_the_saddle": "C–H 1.62 Å", "log10_prefactor": 14.1}, {"step": "C* + O* → CO*", "times": "6", "rev-vdW-DF2": [0.25, 2.28, -10.4, -6.1, -3.2], "r²SCAN+rVV10": [0.44, 2.51, -12.7, -8.1, -4.8], "optB88-vdW": [0.18, 2.3, -10.6, -6.3, -3.3], "RPBE": [-0.21, 2.21, -9.6, -5.5, -2.6], "bonds_at_the_saddle": "C–O 1.77 Å", "log10_prefactor": 13.9}, {"step": "CO* + O* → CO2*", "times": "10", "rev-vdW-DF2": [1.39, 1.67, -4.9, -1.8, 0.4], "r²SCAN+rVV10": [1.45, 1.85, -6.7, -3.3, -0.9], "optB88-vdW": [1.46, 1.68, -5.0, -1.9, 0.3], "RPBE": [1.5, 1.68, -4.9, -1.8, 0.3], "bonds_at_the_saddle": "O–C 1.69 Å", "log10_prefactor": 12.9}, {"step": "CO2* → CO2(g)", "times": "10", "rev-vdW-DF2": [0.5, 0.5, 10.9, 11.8, 12.4], "r²SCAN+rVV10": [0.74, 0.74, 8.3, 9.7, 10.6], "optB88-vdW": [0.45, 0.45, 11.4, 12.2, 12.8], "RPBE": [-0.37, 0.0, 13.0, 13.1, 13.1], "log10_prefactor": 16.2}, {"step": "2 H* → H2*, with no saddle by assumption", "times": "2", "values": "as above"}, {"step": "H2* → H2(g)", "times": "2", "values": "as above"}]}, {"dose": "H2", "sum": "5 H2(g) + 5 O* → 5 H2O(g)", "steps": [{"step": "H2(g) → H2*", "times": "5", "rev-vdW-DF2": [-0.52, 0.0, 5.8, 5.7, 5.7], "r²SCAN+rVV10": [-0.69, 0.0, 5.8, 5.7, 5.7], "optB88-vdW": [-0.44, 0.0, 5.8, 5.7, 5.7], "RPBE": [-0.28, 0.0, 5.8, 5.7, 5.7]}, {"step": "H2* → 2 H*, with no saddle by assumption", "times": "5", "note": "Many starts of H2* fell apart as they relaxed on the learned potential PET-MAD, so the simulation lets it split and rejoin with no saddle, beside any path that has one. DFT didn't test that.", "reaction_energy_eV": {"rev-vdW-DF2": -0.71, "r²SCAN+rVV10": -0.77, "optB88-vdW": -0.67, "RPBE": -0.66}}, {"step": "H* + O* → OH*", "times": "10", "rev-vdW-DF2": [0.73, 1.64, -3.7, -0.7, 1.5], "r²SCAN+rVV10": [0.81, 1.77, -5.1, -1.8, 0.5], "optB88-vdW": [0.7, 1.64, -3.7, -0.7, 1.5], "RPBE": [0.67, 1.62, -3.5, -0.5, 1.6], "bonds_at_the_saddle": "O–H 1.33 Å", "log10_prefactor": 13.8}, {"step": "2 OH* → H2O* + O*", "times": "5", "rev-vdW-DF2": [-0.2, 0.33, 9.9, 10.3, 10.6], "r²SCAN+rVV10": [-0.18, 0.43, 8.9, 9.5, 10.0], "optB88-vdW": [-0.21, 0.33, 9.9, 10.4, 10.7], "RPBE": [-0.39, 0.18, 11.5, 11.7, 11.8], "bonds_at_the_saddle": "O–H 1.30 Å, H–O 1.16 Å", "log10_prefactor": 13.3}, {"step": "H2O* → H2O(g)", "times": "5", "rev-vdW-DF2": [0.61, 0.61, 9.0, 9.9, 10.6], "r²SCAN+rVV10": [0.74, 0.74, 7.6, 8.8, 9.6], "optB88-vdW": [0.61, 0.61, 9.0, 10.0, 10.6], "RPBE": [0.17, 0.17, 13.0, 13.1, 13.1], "log10_prefactor": 15.3}]}]}, "competing_reactions": {"fastest_steps_of_each_reactant_and_ligand": {"RuCp2*": [{"step": "RuCp2* → Ru(cyclo[CCHCHCHCH])(Cp)* + H*", "values": "as above"}, {"step": "RuCp2* → RuCp2(g)", "rev-vdW-DF2": [1.12, 1.12, 4.2, 6.2, 7.6], "r²SCAN+rVV10": [1.43, 1.43, 0.9, 3.4, 5.2], "optB88-vdW": [1.06, 1.06, 4.8, 6.7, 8.0], "RPBE": [-0.53, 0.0, 13.0, 13.1, 13.1], "log10_prefactor": 16.0}, {"step": "RuCp2* + O* → Ru(cyclo[CCHCHCHCH])(Cp)* + OH*", "rev-vdW-DF2": [-1.73, 0.83, 4.5, 5.9, 6.9], "r²SCAN+rVV10": [-1.76, 0.93, 3.4, 5.0, 6.1], "optB88-vdW": [-1.68, 0.83, 4.5, 5.9, 6.9], "RPBE": [-1.06, 0.81, 4.8, 6.1, 7.1], "bonds_at_the_saddle": "C–H 1.68 Å, H–O 1.97 Å", "log10_prefactor": 13.2}], "O2*": [{"step": "O2* → 2 O*", "note": "Its lowest proposed path had no saddle. Any further barrier is the height of a pose on that path over the lowest one.", "rev-vdW-DF2": [-5.12, 0.0, 13.0, 13.1, 13.1], "r²SCAN+rVV10": [-5.59, 0.0, 13.0, 13.1, 13.1], "optB88-vdW": [-5.11, 0.0, 13.0, 13.1, 13.1], "RPBE": [-4.73, 0.0, 13.0, 13.1, 13.1], "log10_prefactor": 13.1}, {"step": "O2* → O2(g)", "rev-vdW-DF2": [1.0, 1.0, 5.8, 7.5, 8.7], "r²SCAN+rVV10": [0.82, 0.82, 7.7, 9.1, 10.1], "optB88-vdW": [1.02, 1.02, 5.5, 7.3, 8.5], "RPBE": [0.36, 0.36, 12.6, 13.1, 13.1], "log10_prefactor": 16.3}], "H2*": [{"step": "H2* → 2 H*", "rev-vdW-DF2": [-0.71, 0.04, 13.0, 13.1, 13.1], "r²SCAN+rVV10": [-0.77, 0.02, 13.0, 13.1, 13.1], "optB88-vdW": [-0.67, 0.05, 13.0, 13.1, 13.1], "RPBE": [-0.66, 0.04, 13.0, 13.1, 13.1], "bonds_at_the_saddle": "H–H 1.18 Å", "log10_prefactor": 13.4}, {"step": "H2* → H2(g)", "values": "as above"}], "(Cp)*": [{"step": "(Cp)* → cyclo[CCHCHCHCH]* + H*", "rev-vdW-DF2": [0.32, 0.89, 5.0, 6.4, 7.5], "r²SCAN+rVV10": [0.28, 0.9, 4.9, 6.4, 7.4], "optB88-vdW": [0.4, 0.95, 4.3, 5.9, 7.0], "RPBE": [0.4, 0.95, 4.3, 5.9, 7.0], "bonds_at_the_saddle": "C–H 1.68 Å", "log10_prefactor": 14.2}, {"step": "(Cp)* → CHCHCHCHCH*", "rev-vdW-DF2": [-0.11, 0.89, 3.7, 5.2, 6.3], "r²SCAN+rVV10": [-0.25, 0.92, 3.3, 4.9, 6.1], "optB88-vdW": [0.02, 0.95, 3.0, 4.7, 5.9], "RPBE": [0.03, 0.96, 3.0, 4.6, 5.8], "bonds_at_the_saddle": "C–C 1.97 Å", "log10_prefactor": 13.0}, {"step": "(Cp)* + O* → cyclo[CCHCHCHCH]* + OH*", "rev-vdW-DF2": [1.05, 1.76, -4.4, -1.4, 0.8], "r²SCAN+rVV10": [1.09, 1.85, -5.4, -2.2, 0.1], "optB88-vdW": [1.09, 1.83, -5.1, -2.0, 0.3], "RPBE": [1.06, 1.82, -5.1, -1.9, 0.3], "bonds_at_the_saddle": "C–H 1.55 Å, H–O 1.18 Å", "log10_prefactor": 14.1}]}, "the_precursor_alone": {"about": "One dose and purge of the precursor on the clean face at 400 °C, in rev-vdW-DF2's simulation.", "gases_given_off_less_taken_up_per_nm2": {"H2(g)": 3.9, "RuCp2(g)": -2.0}, "left_on_each_nm2": {"CCHCHCHC*": 3.9}, "one_of_its_routes": "RuCp2(g) → Ru(s) + 2 CCHCHCHC* + 2 H2(g)", "steps": [{"step": "RuCp2(g) → RuCp2*", "values": "as above"}, {"step": "RuCp2* → Ru(cyclo[CCHCHCHCH])(Cp)* + H*", "values": "as above"}, {"step": "Ru(cyclo[CCHCHCHCH])(Cp)* → Ru(Cp)* + cyclo[CCHCHCHCH]*", "values": "as above"}, {"step": "Ru(Cp)* → Ru(cyclo[CCHCHCHCH])* + H*", "values": "as above"}, {"step": "Ru(cyclo[CCHCHCHCH])* → Ru* + cyclo[CCHCHCHCH]*", "values": "as above"}, {"step": "cyclo[CCHCHCHCH]* → CHCHCHCHC*", "times": "2", "values": "as above"}, {"step": "CHCHCHCHC* → CCHCHCHC* + H*", "times": "2", "values": "as above"}, {"step": "2 H* → H2*, with no saddle by assumption", "times": "2", "values": "as above"}, {"step": "H2* → H2(g)", "times": "2", "values": "as above"}, {"step": "Ru* → Ru(s)", "values": "as above"}]}, "by_thermodynamics": {"about": "Each reactant's most favourable overall reaction by itself or with the film, whatever its rate, among the calculated solids and this network's gases, by rev-vdW-DF2's free energy at 300 °C.", "RuCp2": {"reaction": "RuCp2(g) → Ru(s) + 15/2 C(s) + 5/2 CH4(g)", "electronic energy, and free energy at 200, 300 and 400 °C with each gas at 1 bar, in eV": {"rev-vdW-DF2": [-4.56, -5.42, -5.58, -5.74], "r²SCAN+rVV10": [-4.64, -5.5, -5.66, -5.82], "optB88-vdW": [-4.73, -5.59, -5.76, -5.91], "RPBE": [-3.37, -4.23, -4.39, -4.54]}, "agreement": "The functionals agree on the sign at 300 °C, where they differ by up to 1.37 eV, or 26% of its mean size."}, "O2": {"reaction": "Ru(s) + O2(g) → RuO2(s)", "electronic energy, and free energy at 200, 300 and 400 °C with each gas at 1 bar, in eV": {"rev-vdW-DF2": [-3.52, -2.56, -2.37, -2.18], "r²SCAN+rVV10": [-3.73, -2.77, -2.58, -2.4], "optB88-vdW": [-3.79, -2.83, -2.64, -2.45], "RPBE": [-2.5, -1.54, -1.35, -1.16]}, "agreement": "The functionals agree on the sign at 300 °C, where they differ by up to 1.29 eV, or 58% of its mean size."}, "H2": "none"}, "decomposition_in_the_gas": {"method": "Single points in Gaussian bases in our DFT code, on PBE0-D3(BJ) structures, for the single steps that a search with the learned potential OrbMol-v2 found likeliest. Saddles have transition-state theory's rates, and bonds that break without one a ceiling, from rejoining at every collision. The rates are for 10 Pa of the vapour in 100 Pa of N2, and are forward ones alone, so less is lost where the products rejoin. Surfaces, chains and routes of several steps aren't counted, and can be far faster. Against 5 measured rates of silanes' and aluminium alkyls' eliminations at high pressure, the rates were off by a mean factor of 18.1 in ωB97M-V, 19.8 in PBE0-D3(BJ) and 86.0 in r²SCAN-D4. As free-energy barriers, in ωB97M-V, 8 differences between them of over 0.2 eV (0.68 on average) were 29% off, and 100% had the right sign. So ωB97M-V missed our pass mark (tenfold, with differences under 50% off and 85% right in sign). No transition metal's rate was checked, nor the slowing at low pressure. These rates aren't in the simulation.", "RuCp2": {"fastest_at_400_°C": "RuCp2 → Ru(cyclo[CCHCHCHCH])Cp + H", "log10 of a ceiling on the calculated channels' forward rate per second at 200, 300 and 400 °C": {"ωB97M-V": [-35.8, -26.4, -19.7], "PBE0-D3(BJ)": [-33.4, -24.4, -18.0], "r²SCAN-D4": [-32.1, -23.3, -17.1], "ωB97M(2)": [-35.1, -25.8, -19.2], "CCSD(T)": [-34.8, -25.5, -19.0]}}, "O2": {"fastest_at_400_°C": "O2 → 2 O", "log10 of a ceiling on the calculated channels' forward rate per second at 200, 300 and 400 °C": {"ωB97M-V": [-48.3, -38.7, -32.0], "PBE0-D3(BJ)": [-49.1, -39.4, -32.5], "r²SCAN-D4": [-51.4, -41.2, -34.1], "ωB97M(2)": [-47.9, -38.4, -31.7], "CCSD(T)": [-45.8, -36.6, -30.2]}}, "H2": {"fastest_at_400_°C": "H2 → 2 H", "log10 of a ceiling on the calculated channels' forward rate per second at 200, 300 and 400 °C": {"ωB97M-V": [-39.8, -31.6, -25.8], "PBE0-D3(BJ)": [-38.0, -30.1, -24.5], "r²SCAN-D4": [-39.4, -31.3, -25.6], "ωB97M(2)": [-39.8, -31.6, -25.8], "CCSD(T)": [-40.2, -31.9, -26.1]}}}}, "simulated_growth": {"about": "Simulated every 25 °C. Growth is the metal's atoms a nm² in the last cycle, and counts from 0.15. It's unlimited, as in chemical vapour deposition, if it's over 30 or if a dose of the precursor by itself still deposits over a quarter as much after 200 to 1,900 s of it, on the shared steps, which lack any traps or routes that this cycle's add. That deposit may then still be changing, by tenfold or more. What one reactant deposits otherwise is named at about that share, and etching is a net loss of the metal. Such rates assume an endless supply of gas. Self-limited growth needn't be saturated, since the cycle may clear the residues that stop a reactant by itself. A window is where growth is self-limited, the metal's share of the deposit is within 9 at.% of the film's, the precursor doesn't go on depositing with its residues, and no foreign solid is named. One is named only if it's favoured at the end of every dose (in unlimited growth, of the precursor's), among the elements and the incomplete set of compounds, nearly all binary, that were calculated. The face also has to hold over one atom a nm² of each of its foreign elements, even if only in whole ligands, so a solid may be favoured within a window too. Of several, the one that gains most for each of its atoms is named, though another may be more stable. All four functionals put every checked deposition from a halide, a carbonyl or RuO4 too far uphill, by about half of its enthalpy's mean size, so a lack of growth, or etching, may be false even where they agree.", "doubt": "The precursor's carbon has no sink in the model's main runs, so any that stays shuts the face, and limits the growth by assumption. A lack of deposition by the precursor alone, or a window's upper end, is therefore no sign that it's stable. In the other limit, if its carbon can also become graphite with no barrier, which may be too easy, the precursor alone first goes on depositing at 375 °C in rev-vdW-DF2. Only bare C atoms and chains become graphite, so any other fragments can jam the face, and delay that by over 100 K. RuO2 leaves as fast as its vapour pressure in the model allows at 500 °C in RPBE. That rate is an upper bound, and the pressure can be several powers of ten off, so any etching, onset or end of growth there is unsure. Up to 400 °C the film is etched as RuO4 in only some functionals (350 to 400 °C in RPBE), so that may be their error. Whether rev-vdW-DF2 has a window rests on which adsorbates are assumed to crowd each other.", "rev-vdW-DF2": {"°C": [100, 150, 200, 250, 300, 350, 400], "Ru in a cycle": [0, 0, 0, 2.0, 2.0, 1.9, 1.8], "Ru from the precursor alone, with no sink for its carbon": [0, 0, 0, 0, 0, 0, 0], "Ru from the precursor alone, if its residues can form solids, and its carbon graphite, with no barrier": [0, 0, 0, 0, 0, 0, 2.0], "C left in broken ligands by its first dose": [9.9, 20, 20, 20, 20, 20, 20], "at_200_°C_where_the_cycles_give_no_growth": {"left_on_each_nm2": {"O*": 5.6, "CCHCHC*": 3.4, "CCHC*": 0.66, "CHCCHC*": 0.39}, "most_limiting_step": "None was confirmed. Making CCHC* → CHC* + C* ten times faster both ways raises the growth a few cycles later from 0.00046 to 0.0046, the most of 27 tried that pile up no residue, but that gain fades. Over the last 20 of 200 more cycles the mean growth is 0.00042 with that haste, and 0.00033 without. No other step was followed so long."}}, "r²SCAN+rVV10": {"°C": [100, 150, 200, 250, 300, 350, 400], "Ru in a cycle": [0, 0, 0, 2.0, 2.0, 2.0, 2.0], "Ru from the precursor alone, with no sink for its carbon": [0.0052, 0, 0, 0, 0, 0, 0], "Ru from the precursor alone, if its residues can form solids, and its carbon graphite, with no barrier": [0.0052, 0, 0, 0, 0, 0, 0.84], "C left in broken ligands by its first dose": [9.8, 19, 20, 20, 20, 20, 20], "at_225_°C_where_the_cycles_give_no_growth": {"left_on_each_nm2": {"O*": 5.5, "CCHCHC*": 3.3, "CCHCHCHC*": 0.53, "H*": 0.43}, "most_limiting_step": "CCHCCHC* → CCHC* + CHC*, in the dose and purge of O2. Its barrier on the bare face is 1.19 eV. Made ten times faster both ways, it raises the growth a few cycles later from 0.00079 to 2, the most of 31 tried that pile up no residue. Over the last 20 of 200 more cycles the mean growth is 2 with that haste, and 0.00059 without."}}, "optB88-vdW": {"°C": [100, 150, 200, 250, 300, 350, 400], "Ru in a cycle": [0, 0, 0, 2.0, 2.0, 1.9, 1.8], "Ru from the precursor alone, with no sink for its carbon": [0.016, 0, 0, 0, 0, 0, 0], "Ru from the precursor alone, if its residues can form solids, and its carbon graphite, with no barrier": [0.016, 0, 0, 0, 0, 0.18, 2.0], "C left in broken ligands by its first dose": [9.4, 15, 20, 20, 20, 20, 20], "at_225_°C_where_the_cycles_give_no_growth": {"left_on_each_nm2": {"O*": 4.3, "CCHCHC*": 4.0, "CCHC*": 0.23, "CHCCHC*": 0.17}}}, "RPBE": {"outcomes": {"50 to 150 °C": "no growth of Ru, with solid RuO2 favoured", "175 to 325 °C": "no growth of Ru", "350 to 650 °C": "etching"}, "°C": [100, 150, 200, 250, 300, 350, 400], "Ru in a cycle": [0, 0, 0, 0, 0, -0.17, -1.1], "Ru from the precursor alone, with no sink for its carbon": [0, 0, 0, 0, 0, 0, 0], "Ru from the precursor alone, if its residues can form solids, and its carbon graphite, with no barrier": [0, 0, 0, 0, 0, 0, 0], "C left in broken ligands by its first dose": [0, 0, 0, 0, 0, 0, 0.011], "at_325_°C_where_the_cycles_give_no_growth": {"left_on_each_nm2": {"O*": 3.6}}}, "rev-vdW-DF2, if every adsorbate crowds every other": {"50 to 175 °C": "no growth of Ru, with solid RuO2 favoured", "200 to 400 °C": "no growth of Ru, with solid C favoured", "425 to 525 °C": "self-limited growth, with solid C favoured", "550 to 650 °C": "self-limited growth"}}, "one_simulated_cycle": {"about": "Cycle 3 of rev-vdW-DF2's simulation at 325 °C, on each nm². Only the largest amounts are given.", "doses": [{"dose": "RuCp2", "gases_given_off_less_taken_up": {"H2(g)": 5.3, "RuCp2(g)": -1.9}, "left_after_its_purge": {"O*": 3.4, "CCHCCHC*": 2.5, "CCHCHCHC*": 1.0, "CCHC*": 0.21, "CHCCHC*": 0.17, "CCHCHC*": 0.12}}, {"dose": "O2", "gases_given_off_less_taken_up": {"O2(g)": -26, "CO2(g)": 19, "H2(g)": 4.1, "H2O(g)": 0.31}, "left_after_its_purge": {"O*": 16}}, {"dose": "H2", "gases_given_off_less_taken_up": {"H2(g)": -12, "H2O(g)": 12}, "left_after_its_purge": {"O*": 3.4}}]}, "simulated_window_up_to_400_°C": {"rev-vdW-DF2": "225 to 400 °C", "r²SCAN+rVV10": "250 to 400 °C", "optB88-vdW": "250 to 400 °C", "RPBE": "none", "agreement": "The functionals disagree on whether there is one.", "rev-vdW-DF2, if every adsorbate crowds every other": "none", "what the precursor's own deposition leaves of each window if its carbon can also become graphite with no barrier": {"rev-vdW-DF2": "225 to 350 °C", "r²SCAN+rVV10": "250 to 375 °C", "optB88-vdW": "250 to 350 °C"}, "caveat": "Within rev-vdW-DF2's window, a long dose of the precursor by itself favours solid C. It might go on decomposing on that solid, which the model can't show, so a real window may end far lower.", "solids_within_a_cycle": "At 325 °C rev-vdW-DF2 favours solid C after RuCp2, by 0.77 eV an atom; and RuO2 after O2, by 0.66 eV an atom. The model keeps such atoms on top, for another dose to remove, so a real film may be less pure, or that solid."}}